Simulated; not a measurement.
{"formula": "TaV2Se4S2", "space_group": "P3m1", "property": "magnetic ground state among collinear orders", "method": {"name": "r²SCAN+rVV10", "program": "dft", "known_error": "On metals of V to Ni other than oxides and halides in our tests, it told rightly whether a magnet has a net moment or is an antiferromagnet in 82 of 96, made strong magnets' net moments 14% too large on average, and gave moments to 13 of 22 that have no magnetic order. Its competing phases and elements may have used any of our builds. Put on one zero, their energies agreed within 0.13 meV per atom in nine of ten, but about one magnetic run in fifty ended in another state."}, "notes": ["The moments are spins alone, and a site's is that within a sphere whose radius is about 0.4 of its atom's shortest bond.", "A label such as V1 counts that element's sites, in the structure's order.", "The values with spin–orbit coupling rest on a further run, with no atom moved and the spins started along c. All the others leave it out.", "Moments that are too large can reverse the polarisation's sign, as they do in iron.", "In our tests, without rVV10, r²SCAN made most magnetic metals' net moments too large, a few by over half. A weak moment can be several times too large, and even a large one may not be real.", "Without a U, r²SCAN+rVV10 can turn an insulating sulfide or selenide with moments into a metal, as r²SCAN did GaV₄S₈ in our tests, though most such metals had no gap in HSE06 either."], "caution": "Some of these results are doubtful; see the notes after them.", "values": {"magnetic_order": "ferrimagnetic", "kind_of_order_is_decided_in_this_method": false, "net_moment_μB_per_formula_unit": 0.7, "magnetisation_T": 0.043, "site_moments_μB": {"Ta": 0.31, "V1": -1.04, "V2": 1.04, "Se1": -0.09, "Se2": -0.1, "Se3": 0.09, "Se4": 0.09}, "spin_polarisation_at_fermi_level_percent": -50, "with_spin_orbit": {"sizes_of_spin_moments_μB": {"Ta": 0.27, "V": 1.04}, "net_spin_moment_μB_per_formula_unit": 0.61}, "without_it_on_the_same_k_points": {"sizes_of_spin_moments_μB": {"Ta": 0.32, "V": 1.04}, "net_spin_moment_μB_per_formula_unit": 0.7}, "list_of_orders": [{"order": "the ground state's order (spins opposed in none of the V1–V1 pairs at 3.33 Å, all of the V1–V2 pairs at 6.69 Å and all of the Ta–V1 pairs at 6.80 Å)", "energy_meV_per_magnetic_atom": -0.4}, {"order": "spins opposed in none of the V1–V1 pairs at 3.33 Å, all of the V1–V2 pairs at 6.69 Å and none of the Ta–V1 pairs at 6.80 Å", "energy_meV_per_magnetic_atom": -0.2}, {"order": "spins opposed in none of the V1–V1 pairs at 3.33 Å, none of the V1–V2 pairs at 6.69 Å and all of the Ta–V1 pairs at 6.80 Å", "energy_meV_per_magnetic_atom": -0.1}, {"order": "parallel spins", "energy_meV_per_magnetic_atom": 0}]}, "structure": {"cell": {"a": 3.33, "c": 19.511}, "sites": [["Ta", "1a", 0, 0, 0], ["V", "1a", 0, 0, 0.3485], ["V", "1b", "1/3", "2/3", 0.6772], ["Se", "1a", 0, 0, 0.596], ["Se", "1a", 0, 0, 0.7582], ["Se", "1b", "1/3", "2/3", 0.2674], ["Se", "1b", "1/3", "2/3", 0.4296], ["S", "1b", "1/3", "2/3", 0.0797], ["S", "1b", "1/3", "2/3", 0.9202]], "relaxed_in": "r²SCAN+rVV10", "starting_structure": "a calculated one from the Alexandria database"}, "ground_state": {"method": "r²SCAN+rVV10", "program": "dft", "energy_above_hull_meV_per_atom": 34}, "notes_on_the_results": {"notes": ["By their coarse meshes of k-points, the list's energies can be several meV off.", "The polarisation is averaged over about 0.1 eV, and is negative since it favours the minority spin.", "The magnetic order is undecided, since the lowest states are too close to rank with confidence. One of them has opposed spins and no net moment, and the values are for another. Spins are parallel out to 6.66 Å, and opposed in all of the V1–V2 pairs at 6.69 Å and in all at 7.48 Å.", "This is the lowest state found from 18 collinear starts. The list's distances and energies, per V, are from rougher runs with fewer k-points, on the structure relaxed from parallel spins. With the two compared states relaxed and with the full k-points, this state lies 0.8 meV per V below parallel spins. The list leaves out further states, from +46 up."]}}